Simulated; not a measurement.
{"material": "amorphous SiO₂/largely crystalline HfO₂ with an oxide layer of Pm, at 10.9×10¹⁴ cations/cm²", "family": "thinner and thicker dipole layers between amorphous silica and largely crystalline hafnia", "design": {"dopant": "Pm", "codopant": null, "share": 50, "cations": 12}, "added_cations_1e14_per_cm2": {"Pm": 10.88}, "method": "Learned potentials made this structure. NEP89 quenched the two films, and PET-MAD relaxed them, and then, with every mass set to 25 u, melted the middle of the stack at 5000 K, held it at 3200 K for 4.5 ps, cooled it to 1400 K in 9 ps and then to 100 K, and relaxed it. r²SCAN in our DFT code at 500 eV (PAW, Γ point, dipole correction) then relaxed it for up to 12 steps, towards 0.12 eV/Å. Atoms tagged 0 stayed where the potentials put them, and those tagged 2 moved as one body. The undoped stacks' and crystalline oxides' values were calculated beforehand in our DFT code, with the same PAW files. A threshold shift is the vacuum step of a blank, which is the same stack with a layer of HfO₂, less this stack's. The learned potential is poor for open 4f shells, so it melted La in place of Pm, and only the DFT relaxation tells the two apart. There Pm is trivalent, with its 4f electrons held in the core, so their levels are left out of the gap. The blank's layer has as many cations as this one. What HSE06 adds to the blank is taken from a blank with eight. No cell was tested for whether bonds still join the silica to the hafnia.", "check_against_measurements": "At this dose the method failed its check. With La, Al and Y, mean shifts from the blank were 0.37 V off, where predicting no shift gives 0.29, though the three came out in the measured order. From the stack with no layer, which wasn't the check's zero, they were 0.20 V off. The measured values were interpolated or scaled from other doses, and the other elements and quantities are unchecked at this one. No measured shift was compared for Pm.", "limits": "There is no silicon channel, gate metal or fixed charge, and the layer was put at the interface by hand. The potentials have no explicit long-range electrostatics. PET-MAD's energies favour large dipoles more than r²SCAN's do, so it probably exaggerates differences between layers. The slab's free faces can set its gap. The melt's height is fixed by an assumed volume for each oxide, which the added thickness mostly repeats.", "note": "This is one small glass. Its step scatters from glass to glass by 0.6 to 1.2 V, depending on the layer, so only the mean of many is a prediction. A state's shares are as our DFT code divides it among the atoms, and another division would give other shares.", "caution": "Some of these results are doubtful; see the notes after them.", "zero_of_the_shifts": "The blank only adds HfO₂ to HfO₂, which should shift nothing, yet its vacuum step lies 0.41 ± 0.05 V from that of the stack with no layer, for an unknown cause. So the zero of these shifts is unsure by about that much, and those from the blank were mostly more negative than the measured ones.", "threshold_shift_of_all_cells_V": {"mean": -0.833, "standard_error": 0.078, "cells": 128, "mean_from_the_stack_with_no_layer": -0.423}, "r2SCAN": {"vacuum_step_hafnia_less_silica_eV": -1.759, "slab_gap_eV": 4.194, "highest_filled_state_shares": {"Si": 0.03, "O": 0.96, "Hf": 0.0, "Pm": 0.01}, "lowest_empty_state_shares": {"Si": 0.0, "O": 0.43, "Hf": 0.5, "Pm": 0.06}, "threshold_shift_V": -0.802, "largest_force_left_eV_per_angstrom": 0.842, "dopants": {"Pm": {"effective_coordination_number": 5.65, "oxygen_bond_angstrom": 2.363, "share_of_its_oxygens_on_Si": 0.34, "share_of_its_oxygens_on_Hf": 0.61}}, "Si_O_Si_bridges": 42, "oxygens_on_one_Si": 12, "O_O_bonds": 0}, "structure_from_the_learned_potentials": {"cell_angstrom": [10.5, 10.5, 31.0], "elements": "Si O O O O O Si Si Si O O Si O O O O Si O Si O O Si Si O O O Si O O Si O O Si Si O Si O Si O O Si Si Si O O O O O Si O O O O O O O O O Si O O O Si O Si O Si O O O Si O Hf Hf Hf O O O O O O O O O O O O Hf Hf Hf O O Hf Hf Hf O Hf Hf O Hf Hf O O O O O Hf O O O Hf Hf O Hf O O O Hf O Hf O O O O O O O O Hf O O O O O O Hf Hf Hf O Hf O O O O Pm O O O O Pm O O O O O O O O Pm Pm O Pm Pm O O Pm Pm O O Pm Pm Pm Pm O", "tags": "111000101110100101011000000101000111100011001001010100101011011010010101222211222112211111121122212121211122111121112212211112222212212122211122111111111111111111111111111111", "positions_angstrom": [[6.699, 5.014, 11.964], [9.092, 5.272, 9.995], [4.451, 9.959, 10.044], [1.648, 9.165, 5.765], [3.771, 7.743, 5.388], [7.476, 1.032, 6.028], [5.403, 8.544, 13.665], [8.667, 5.42, 8.442], [5.908, 3.809, 14.716], [6.494, 3.892, 10.831], [5.806, 2.218, 14.675], [5.131, 8.196, 6.175], [5.244, 7.2, 14.564], [7.151, 5.95, 8.322], [3.136, 3.356, 7.331], [6.346, 6.537, 11.4], [9.757, 3.975, 6.419], [8.671, 1.4, 12.296], [4.71, 3.02, 7.303], [4.426, 8.414, 12.36], [1.847, 4.329, 9.479], [0.182, 9.459, 6.382], [2.316, 7.725, 6.084], [6.136, 0.165, 8.051], [9.752, 8.157, 6.044], [8.655, 4.036, 7.608], [6.038, 0.501, 6.491], [2.434, 9.833, 11.622], [9.465, 2.635, 5.614], [10.166, 1.12, 11.863], [4.958, 1.707, 6.365], [1.26, 6.576, 5.665], [10.224, 6.617, 6.229], [3.672, 8.969, 11.034], [4.387, 10.104, 18.445], [5.42, 2.696, 10.426], [2.1, 9.037, 14.152], [5.891, 5.716, 7.333], [1.317, 1.88, 8.632], [0.708, 3.971, 7.136], [5.973, 10.371, 9.655], [1.332, 2.576, 13.747], [0.189, 0.71, 8.791], [9.818, 6.382, 7.801], [8.766, 7.497, 11.365], [0.458, 9.828, 7.957], [9.933, 0.17, 5.666], [6.207, 1.23, 10.542], [9.016, 1.282, 6.382], [0.224, 10.423, 12.858], [6.062, 6.858, 6.159], [10.365, 0.558, 10.354], [9.345, 1.273, 8.003], [4.539, 5.926, 8.224], [3.447, 7.615, 10.091], [2.402, 7.455, 7.694], [0.27, 5.756, 12.142], [9.585, 5.311, 5.491], [1.822, 10.181, 13.107], [2.263, 1.156, 13.858], [4.741, 8.423, 7.745], [6.901, 8.662, 12.886], [9.363, 5.945, 11.442], [5.104, 2.772, 8.847], [7.21, 7.961, 11.407], [5.697, 9.625, 5.668], [1.774, 3.389, 8.202], [2.218, 3.927, 13.77], [5.662, 4.224, 6.733], [8.743, 10.082, 15.616], [3.788, 7.325, 8.501], [6.864, 9.088, 10.264], [4.43, 4.489, 25.173], [7.93, 9.741, 25.191], [6.18, 1.824, 24.076], [7.93, 0.709, 23.798], [2.732, 7.248, 21.965], [7.906, 2.362, 19.988], [6.182, 8.447, 25.56], [4.431, 3.236, 23.588], [7.934, 8.491, 23.605], [5.767, 2.442, 17.609], [1.439, 7.529, 19.776], [6.178, 5.636, 25.605], [6.177, 0.39, 25.612], [4.184, 2.464, 19.69], [9.781, 4.593, 17.18], [4.135, 8.138, 17.98], [4.464, 8.562, 21.594], [6.372, 6.293, 16.115], [9.662, 2.076, 21.902], [4.43, 0.708, 23.791], [6.316, 5.943, 20.087], [0.997, 3.542, 21.412], [4.43, 9.743, 25.188], [0.93, 0.71, 23.791], [0.93, 4.49, 25.178], [8.126, 3.673, 21.518], [4.432, 8.488, 23.604], [4.466, 3.966, 17.941], [7.929, 4.489, 25.176], [8.186, 10.088, 20.042], [2.68, 0.393, 25.609], [6.024, 9.743, 21.42], [5.964, 2.049, 21.92], [9.916, 8.231, 17.84], [2.682, 7.079, 24.085], [9.677, 3.197, 25.551], [9.846, 4.685, 21.571], [4.499, 4.862, 19.875], [2.762, 6.004, 20.169], [1.084, 8.584, 21.445], [9.683, 8.449, 25.561], [7.8, 8.586, 21.372], [9.686, 7.78, 21.755], [8.006, 4.886, 19.741], [7.931, 5.964, 23.793], [9.679, 1.827, 24.08], [1.847, 0.533, 17.081], [9.682, 7.08, 24.086], [2.682, 5.638, 25.606], [2.913, 9.731, 21.311], [0.454, 10.179, 20.47], [7.621, 7.508, 19.684], [0.75, 2.311, 19.754], [2.681, 3.197, 25.543], [0.926, 3.237, 23.594], [9.681, 0.392, 25.612], [2.68, 1.826, 24.074], [7.93, 3.237, 23.591], [2.707, 4.666, 21.715], [9.68, 5.637, 25.606], [0.932, 5.962, 23.792], [6.236, 7.228, 21.904], [0.931, 8.488, 23.604], [9.579, 1.09, 20.021], [0.93, 9.744, 25.187], [6.181, 7.08, 24.084], [6.179, 3.195, 25.545], [4.404, 3.426, 21.51], [6.272, 4.597, 21.615], [4.489, 7.426, 19.901], [4.432, 5.962, 23.787], [2.68, 8.45, 25.558], [8.006, 9.159, 17.57], [0.188, 2.724, 14.883], [0.68, 2.41, 12.206], [5.329, 9.896, 14.525], [4.089, 2.97, 11.262], [3.928, 0.846, 16.086], [5.807, 4.595, 13.26], [8.263, 5.162, 12.462], [0.748, 6.714, 15.458], [2.666, 2.121, 21.901], [6.203, 5.31, 17.944], [2.92, 8.393, 16.516], [3.445, 6.031, 17.779], [3.056, 2.981, 16.981], [9.63, 5.316, 14.845], [6.044, 0.962, 19.876], [8.149, 6.93, 15.873], [0.781, 2.705, 17.246], [2.513, 0.762, 19.681], [9.352, 1.365, 18.022], [7.323, 4.35, 15.395], [2.871, 6.301, 15.357], [7.886, 3.371, 17.76], [1.293, 4.806, 19.587], [5.894, 7.958, 17.175], [2.492, 4.608, 11.495], [7.541, 0.52, 14.014], [9.929, 6.255, 19.1], [0.636, 9.151, 16.055], [4.865, 4.638, 15.707]]}, "structure_after_r2SCAN": {"cell_angstrom": [10.5, 10.5, 31.0], "elements": "Si O O O O O Si Si Si O O Si O O O O Si O Si O O Si Si O O O Si O O Si O O Si Si O Si O Si O O Si Si Si O O O O O Si O O O O O O O O O Si O O O Si O Si O Si O O O Si O Hf Hf Hf O O O O O O O O O O O O Hf Hf Hf O O Hf Hf Hf O Hf Hf O Hf Hf O O O O O Hf O O O Hf Hf O Hf O O O Hf O Hf O O O O O O O O Hf O O O O O O Hf Hf Hf O Hf O O O O Pm O O O O Pm O O O O O O O O Pm Pm O Pm Pm O O Pm Pm O O Pm Pm Pm Pm O", "tags": "111000101110100101011000000101000111100011001001010100101011011010010101222211222112211111121122212121211122111121112212211112222212212122211122111111111111111111111111111111", "positions_angstrom": [[7.014, 4.914, 11.796], [9.147, 5.246, 9.953], [4.479, 9.859, 9.999], [1.648, 9.165, 5.765], [3.771, 7.743, 5.388], [7.476, 1.032, 6.028], [5.452, 8.256, 13.573], [8.667, 5.42, 8.442], [6.203, 3.369, 14.362], [6.826, 3.786, 10.66], [6.089, 1.806, 14.189], [5.131, 8.196, 6.175], [5.21, 6.808, 14.27], [7.151, 5.95, 8.322], [3.136, 3.356, 7.331], [6.529, 6.41, 11.233], [9.757, 3.975, 6.419], [8.671, 1.344, 12.329], [4.71, 3.02, 7.303], [4.417, 8.329, 12.311], [1.87, 4.336, 9.46], [0.182, 9.459, 6.382], [2.316, 7.725, 6.084], [6.136, 0.165, 8.051], [9.752, 8.157, 6.044], [8.655, 4.036, 7.608], [6.038, 0.501, 6.491], [2.419, 9.763, 11.502], [9.465, 2.635, 5.614], [10.159, 1.175, 11.839], [4.958, 1.707, 6.365], [1.26, 6.576, 5.665], [10.224, 6.617, 6.229], [3.686, 8.908, 11.0], [4.526, 9.701, 17.96], [5.543, 2.758, 10.395], [2.435, 9.551, 14.185], [5.891, 5.716, 7.333], [1.317, 1.88, 8.632], [0.708, 3.971, 7.136], [5.987, 10.356, 9.645], [1.577, 2.781, 13.375], [0.189, 0.71, 8.791], [9.818, 6.382, 7.801], [8.9, 7.538, 11.2], [0.458, 9.828, 7.957], [9.933, 0.17, 5.666], [6.154, 1.205, 10.547], [9.016, 1.282, 6.382], [0.347, 10.546, 12.843], [6.062, 6.858, 6.159], [10.334, 0.552, 10.344], [9.345, 1.273, 8.003], [4.539, 5.926, 8.224], [3.437, 7.51, 10.106], [2.402, 7.455, 7.694], [0.571, 5.928, 11.804], [9.585, 5.311, 5.491], [1.958, 10.42, 12.939], [2.553, 1.424, 13.39], [4.741, 8.423, 7.745], [6.939, 8.448, 12.779], [9.586, 6.021, 11.302], [5.104, 2.772, 8.847], [7.314, 7.873, 11.263], [5.697, 9.625, 5.668], [1.774, 3.389, 8.202], [2.396, 4.173, 13.302], [5.662, 4.224, 6.733], [8.958, 9.629, 15.352], [3.788, 7.325, 8.501], [6.905, 9.064, 10.209], [4.622, 3.968, 24.595], [8.122, 9.22, 24.613], [6.371, 1.303, 23.498], [8.121, 0.188, 23.22], [2.928, 6.742, 21.399], [8.062, 1.874, 19.442], [6.373, 7.926, 24.982], [4.622, 2.715, 23.01], [8.125, 7.97, 23.027], [6.089, 1.959, 17.201], [1.636, 7.031, 19.223], [6.369, 5.115, 25.027], [6.368, -0.131, 25.034], [4.363, 1.901, 19.162], [9.98, 4.336, 16.859], [4.264, 7.742, 17.539], [4.652, 8.075, 21.033], [6.466, 5.817, 15.695], [9.828, 1.551, 21.32], [4.622, 0.187, 23.213], [6.474, 5.448, 19.584], [1.193, 3.044, 20.888], [4.621, 9.222, 24.61], [1.121, 0.189, 23.213], [1.121, 3.969, 24.6], [8.307, 3.168, 20.97], [4.624, 7.967, 23.026], [4.725, 3.366, 17.454], [8.12, 3.967, 24.598], [8.347, 9.622, 19.308], [2.871, -0.128, 25.031], [6.207, 9.248, 20.753], [6.153, 1.521, 21.344], [10.118, 7.67, 17.398], [2.873, 6.558, 23.507], [9.868, 2.676, 24.973], [10.045, 4.179, 21.06], [4.688, 4.322, 19.354], [2.941, 5.481, 19.573], [1.279, 8.11, 20.861], [9.874, 7.928, 24.983], [7.984, 8.13, 20.749], [9.87, 7.291, 21.122], [8.22, 4.425, 19.269], [8.122, 5.443, 23.215], [9.871, 1.306, 23.502], [1.881, 0.09, 16.888], [9.873, 6.559, 23.508], [2.873, 5.116, 25.028], [3.098, 9.216, 20.717], [0.609, 9.708, 19.914], [7.803, 7.003, 19.131], [0.988, 1.821, 19.265], [2.873, 2.676, 24.965], [1.117, 2.716, 23.016], [9.872, -0.129, 25.034], [2.872, 1.305, 23.496], [8.121, 2.716, 23.013], [2.891, 4.154, 21.142], [9.871, 5.116, 25.028], [1.123, 5.44, 23.214], [6.448, 6.755, 21.348], [1.122, 7.966, 23.026], [9.764, 0.646, 19.389], [1.121, 9.223, 24.609], [6.372, 6.558, 23.506], [6.37, 2.674, 24.967], [4.594, 2.891, 20.948], [6.447, 4.089, 21.1], [4.687, 6.898, 19.376], [4.623, 5.441, 23.209], [2.872, 7.928, 24.98], [8.146, 8.433, 17.072], [0.619, 2.903, 14.68], [0.619, 2.515, 12.043], [5.513, 9.519, 14.558], [4.304, 3.318, 11.231], [3.822, 0.293, 15.724], [6.18, 4.426, 13.092], [8.555, 5.2, 12.373], [0.942, 6.522, 14.914], [2.85, 1.6, 21.358], [6.377, 4.839, 17.504], [3.032, 7.941, 16.091], [3.553, 5.543, 17.342], [3.243, 2.469, 16.525], [9.79, 5.087, 14.639], [6.241, 0.508, 19.282], [8.212, 6.562, 15.491], [1.001, 2.501, 16.982], [2.672, 0.29, 19.187], [9.626, 1.272, 17.468], [7.578, 3.881, 15.138], [3.003, 5.801, 15.114], [8.117, 3.046, 17.358], [1.442, 4.297, 19.004], [6.015, 7.461, 16.793], [2.814, 5.069, 11.216], [7.63, 0.134, 13.872], [10.099, 5.823, 18.743], [0.765, 8.737, 15.742], [5.064, 4.115, 15.324]]}, "notes_on_the_results": {"known_limit": "Where our DFT code holds a lanthanide's 4f shell in the core, it uses pslibrary's PAW files with an added f projector. That projector was set by agreement with VASP, so a repeat in VASP isn't wholly independent. "}, "run_times": ["melt and quench of 2 cells with the learned potential PET-MAD, 64 runs (174 atoms): 4,081 to 6,000 s each on 4 vCPUs (AMD EPYC).", "r²SCAN relaxation in our DFT code, 128 runs (174 atoms): 169 to 997 s each on 16 vCPUs (AMD EPYC, Intel Xeon).", "HSE06 single point in our DFT code, 4 runs (174 atoms): 548 to 1,548 s each on 16 vCPUs (AMD EPYC, Intel Xeon)."]}